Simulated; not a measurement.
{"material": "Zn0.67Mg0.33O with Se on 4.17% of the anion sites, stress-free", "series": ["Zn0.67Mg0.33O with n Se on anion sites, in a cell of 48 formula units, stress-free: the number n changes"], "method": "Plane-wave PAW DFT in our DFT code, with static nuclei, in a neutral periodic cell of 48 formula units, Zn32Mg16O46Se2. Structures were searched with the learned potential PET-MAD, which also proposed the steps, and relaxed on r²SCAN+rVV10's forces at the k-point (¼, ¼, ¼). Values in r²SCAN, PBEsol and LDA are each relaxed again in that functional, on its own lattice, and HSE06's are single points on the r²SCAN+rVV10 structures. Energies, gaps and charges are taken on four k-points that include Γ, after a search for lower electronic states, which also tries spin in the main method, and in the others if the gap is narrow. A gap is between the last filled and the first empty level there, a defect's included. The smooth cutoff is centred at 570 eV, or 510 eV in HSE06. The cell's size and c/a are free, and it keeps its hexagonal shape. The cations are in one fixed quasi-random arrangement. Coordinations are Hoppe's effective ones, with their weighted bond lengths. The dopants' and vacancies' sites aren't searched again in the reversed state, so it can differ in energy. Uniform reversal is a climbing elastic band on which the columns of atoms along c are held in step. The atoms are otherwise free. A barrier is its top over the starting state. That top wasn't tested for a second unstable direction, so a lower way may lie beside it. The polarisation is half the charge that a reversal moves along c, by Berry phases. Those phases, and the images' and the reversed state's energies, are at (¼, ¼, ¼). The steepest slope is the field along c at which the band's own path would run downhill throughout. Nothing is relaxed in a field, so it only estimates the intrinsic coercive field. Real films switch by nuclei and moving walls, at lower fields. The free path holds no atoms, and its barrier depends on the cell's size. It was searched with PET-MAD, on which its way between the saddles rests. The other methods have only the saddle that is highest in the main one.", "known_errors": ["The checks against measurements give mean differences, for r²SCAN+rVV10 unless another method is named. Our marks were set beforehand. A value's is in brackets, and changes between compositions or stresses have to be within 50% of their size, with 80% going the right way.", "The polarisation, against the remanent one of AlScN, AlBN, AlYN, AlGdN, GaScN and ZnMgO films: 7% off on 15 values (mark 10%); the changes are 37% off; 6 of 6 go the right way. This met our marks.", "The steepest slope of a uniform reversal's energy against its polarisation, in stress-free cells, against alloy films' coercive fields: 4.0 times as large on 9 values (mark 50%). This missed our marks. In clamped AlScN it's 6 times. Films switch by nuclei and moving walls.", "That slope's relative changes, against those of coercive fields: the changes are 39% off; 12 of 14 go the right way. This met our marks.", "Barriers have no measured values. Other dopants weren't checked, nor the effects of vacancies.", "VASP's r²SCAN+rVV10 differs by 1% on 6 barriers (of 228 meV per formula unit on average).", "In undoped crystals, on 24 barriers (of 409 meV per formula unit on average), the differences from the RPA are 3% for r²SCAN+rVV10, 4% for r²SCAN, 8% for PBEsol, 4% for LDA and 2% for HSE06.", "The free path is searched twice, the second time harder, and the lower sound one is kept. ", "Our DFT code warns that the Berry phases' mesh is coarse, but 2×2×4 k-points changed 7 polarisations by 0.2% at most.", "Another quasi-random arrangement of the dopants changed 12 uniform barriers by 4% on average, and 19 meV per formula unit at most."], "starting_state": {"r²SCAN+rVV10": {"a_A": 3.269, "c_A": 5.203, "c_over_a": 1.592, "mean_u": 0.3834, "least_and_most_buckling_of_a_column_A": [0.41, 0.64], "volume_per_cation_site_A3": 24.07, "by_element": {"Zn": {"coordination": 3.8, "bond_A": 1.981, "bader_charge_e": 1.25}, "Mg": {"coordination": 4.0, "bond_A": 1.97, "bader_charge_e": 1.74}, "O": {"coordination": 4.0, "bond_A": 1.974, "bader_charge_e": -1.43}, "Se": {"coordination": 4.0, "bond_A": 2.347, "bader_charge_e": -0.91}}}, "gap_eV": {"r²SCAN+rVV10": 1.8, "HSE06": 2.82}}, "uniform_reversal": {"by the layered hexagonal structure": {"motion": "Each buckled layer flattens, and buckles the other way.", "barrier_meV_per_formula_unit": {"r²SCAN+rVV10": 77.5, "r²SCAN": 86.8, "PBEsol": 84.8, "LDA": 82.6, "HSE06": 98.6}, "polarisation_uC_per_cm2": {"r²SCAN+rVV10": 79.7, "r²SCAN": 79.5, "PBEsol": 79.8, "LDA": 81.9}, "steepest_slope_as_a_field_there_and_back_MV_per_cm": {"r²SCAN+rVV10": [12.2, 11.2], "r²SCAN": [13.3, 12.3], "PBEsol": [12.6, 11.6], "LDA": [12.7, 11.7]}, "reversed_state's_energy_meV_per_formula_unit": {"r²SCAN+rVV10": 8.6, "r²SCAN": 8.6, "PBEsol": 9.6, "LDA": 9.7}, "r²SCAN+rVV10": {"anions'_mean_travel_against_the_cations_A": 1.204, "effective_charge_of_an_anion_over_that_travel_e": -1.99, "images": {"charge_switched_uC_per_cm2": [0.0, 6.2, 14.3, 24.3, 37.5, 55.8, 79.8, 103.5, 121.6, 134.7, 144.9, 153.1, 159.4], "energy_meV_per_formula_unit": [0.0, 5.7, 19.8, 37.5, 56.3, 71.9, 77.7, 73.6, 60.4, 43.7, 27.2, 13.9, 8.6], "largest_force_left_eV_per_A": 0.03}}, "top": {"r²SCAN+rVV10": {"a_A": 3.459, "c_A": 4.453, "c_over_a": 1.287, "mean_u": 0.4991, "least_and_most_buckling_of_a_column_A": [0.0, 0.05], "volume_per_cation_site_A3": 23.07, "by_element": {"Zn": {"coordination": 4.1, "bond_A": 2.026, "bader_charge_e": 1.27}, "Mg": {"coordination": 4.6, "bond_A": 2.031, "bader_charge_e": 1.74}, "O": {"coordination": 4.4, "bond_A": 2.026, "bader_charge_e": -1.45}, "Se": {"coordination": 4.9, "bond_A": 2.359, "bader_charge_e": -0.93}}}, "gap_eV": {"r²SCAN+rVV10": 1.59, "HSE06": 2.62}}}}, "lowest_free_path_found": {"search": "PET-MAD relaxed 10 paths, towards 1 reversed state. The one that was kept, by its r²SCAN+rVV10 top, began as the route by the layered hexagonal structure, taken by single columns. It has 18 high summits in PET-MAD, of which r²SCAN+rVV10 refined 2.", "barrier_meV_per_formula_unit": {"r²SCAN+rVV10": 57.7, "r²SCAN": 53.2, "PBEsol": 51.5, "LDA": 56.5, "HSE06": 48.1}, "r²SCAN+rVV10": {"barrier_eV_per_cell": 2.77, "barrier_over_the_lowest_uniform_one": 0.74, "columns_at_the_top": {"under a fifth of the way": 13, "on their way": 1, "over four fifths of the way": 10}}, "top": {"r²SCAN+rVV10": {"a_A": 3.296, "c_A": 5.219, "c_over_a": 1.584, "mean_u": 0.4833, "least_and_most_buckling_of_a_column_A": [-0.63, 0.64], "volume_per_cation_site_A3": 24.55, "by_element": {"Zn": {"coordination": 3.8, "bond_A": 1.978, "bader_charge_e": 1.25}, "Mg": {"coordination": 3.9, "bond_A": 1.968, "bader_charge_e": 1.74}, "O": {"coordination": 3.9, "bond_A": 1.972, "bader_charge_e": -1.44}, "Se": {"coordination": 4.0, "bond_A": 2.35, "bader_charge_e": -0.91}}}, "gap_eV": {"r²SCAN+rVV10": 1.89, "HSE06": 2.96}}}, "changes": {"from": "ZnO with Mg on 33.3% of the cation sites, stress-free", "the barrier to uniform reversal by the layered hexagonal structure, in meV per formula unit": {"r²SCAN+rVV10": 26.3, "r²SCAN": 27.0, "PBEsol": 25.5, "LDA": 26.2, "HSE06": 28.6, "methods_agree_on_the_sign": "yes"}, "the barrier on the lowest free path found, in meV per formula unit": {"r²SCAN+rVV10": 6.6, "r²SCAN": -6.6, "PBEsol": -7.8, "LDA": 0.2, "HSE06": -21.9, "methods_agree_on_the_sign": "no", "note": "The two paths differ in kind, as only one has its rows in step at its top."}, "the polarisation that reverses by the layered hexagonal structure, in μC/cm²": {"r²SCAN+rVV10": -2.8, "r²SCAN": -2.7, "PBEsol": -2.8, "LDA": -3.0, "methods_agree_on_the_sign": "yes"}}, "r²SCAN+rVV10_structure_at_the_top_by_the_layered_hexagonal_structure": {"cell_A": [[10.378, 0.0, 0.0], [0.0, 11.983, 0.0], [0.0, 0.0, 8.906]], "fractional_positions": {"Zn": "0.0057 0.0051 0.9709; 0.1715 0.2495 0.9737; 0.0013 0.1685 0.2169; 0.0266 0.0159 0.4715; 0.1728 0.2517 0.4684; 0.0009 0.1727 0.7256; 0.1946 0.4039 0.7217; 0.0003 0.6716 0.2166; 0.1675 0.9191 0.2161; 0.0025 0.4934 0.4462; 0.9995 0.6924 0.7231; 0.1685 0.9213 0.7256; 0.3350 0.1653 0.2186; 0.4981 0.4176 0.2197; 0.4956 0.2538 0.4707; 0.3352 0.5028 0.9736; 0.4992 0.7481 0.9705; 0.4998 0.9132 0.2171; 0.5011 0.7493 0.4715; 0.4993 0.9120 0.7255; 0.8308 0.2491 0.9747; 0.6642 0.1668 0.2162; 0.6394 0.0124 0.4706; 0.8315 0.2457 0.4665; 0.6601 0.1654 0.7256; 0.8060 0.4020 0.7215; 0.6639 0.4984 0.9755; 0.8332 0.9177 0.2009; 0.6640 0.4940 0.4662; 0.8328 0.7214 0.4690; 0.6665 0.6646 0.7256; 0.8317 0.9227 0.7442", "Mg": "0.1757 0.4130 0.2208; 0.0011 0.4988 0.9965; 0.1669 0.7517 0.9762; 0.1663 0.7543 0.4645; 0.3341 0.9987 0.9717; 0.4987 0.2521 0.9710; 0.3347 0.0006 0.4702; 0.3377 0.1636 0.7234; 0.4990 0.4165 0.7218; 0.3358 0.6689 0.2231; 0.3358 0.5029 0.4672; 0.3322 0.6678 0.7179; 0.6608 0.0022 0.9729; 0.8264 0.4116 0.2213; 0.8323 0.7464 0.9762; 0.6625 0.6647 0.2169", "O": "0.0050 0.0042 0.2069; 0.1701 0.2452 0.2194; 0.0054 0.1745 0.4746; 0.1767 0.4135 0.4516; 0.0056 0.0060 0.7356; 0.1734 0.2458 0.7223; 0.0003 0.1746 0.9674; 0.1743 0.4159 0.9892; 0.0007 0.4947 0.2184; 0.1722 0.7533 0.2215; 0.0046 0.6659 0.4546; 0.1727 0.9194 0.4691; 0.1687 0.7565 0.7189; 0.0038 0.6682 0.9841; 0.1705 0.9161 0.9721; 0.3356 0.0012 0.2211; 0.4968 0.2525 0.2119; 0.3365 0.1653 0.4786; 0.4980 0.4156 0.4793; 0.3360 0.9987 0.7205; 0.4989 0.2516 0.7299; 0.3357 0.1638 0.9634; 0.4968 0.4179 0.9620; 0.3384 0.5046 0.2291; 0.4996 0.7497 0.2239; 0.3314 0.6694 0.4722; 0.4941 0.9148 0.4712; 0.3383 0.5028 0.7115; 0.5013 0.7468 0.7176; 0.3316 0.6672 0.9684; 0.4963 0.9124 0.9710; 0.6595 0.0021 0.2044; 0.8330 0.2438 0.2246; 0.6581 0.1712 0.4682; 0.8264 0.4111 0.4523; 0.6582 0.0023 0.7389; 0.8268 0.2432 0.7161; 0.6650 0.1699 0.9732; 0.8288 0.4142 0.9884; 0.6613 0.4987 0.2197; 0.8281 0.7464 0.2040; 0.6634 0.6589 0.4648; 0.6612 0.5002 0.7216; 0.8283 0.7508 0.7403; 0.6623 0.6640 0.9773; 0.8323 0.9183 0.9719", "Se": "0.9995 0.4979 0.7134; 0.8337 0.9166 0.4728"}}, "run_times": ["one route's r²SCAN+rVV10 relaxations and elastic bands in our DFT code, with starts and steps from PET-MAD (96 atoms): 677 s on 8 vCPUs (AMD EPYC 9755).", "a search for paths with PET-MAD, and its r²SCAN+rVV10 saddles in our DFT code, 2 runs (96 atoms): 2,332 to 3,744 s each on 16 vCPUs (AMD EPYC 9755, Intel Xeon 6975P-C).", "r²SCAN+rVV10 single points in our DFT code, with a search for lower electronic states and Bader charges (96 atoms): 629 s on 8 vCPUs (AMD EPYC 9755).", "the phases, bands and saddle relaxed again in r²SCAN, in our DFT code, with steps from PET-MAD (96 atoms): 482 s on 8 vCPUs (AMD EPYC 9755).", "r²SCAN single points in our DFT code, with a search for lower electronic states (96 atoms): 176 s on 8 vCPUs (AMD EPYC 9755).", "the phases, bands and saddle relaxed again in PBEsol, in our DFT code, with steps from PET-MAD (96 atoms): 360 s on 8 vCPUs (AMD EPYC 9755).", "PBEsol single points in our DFT code, with a search for lower electronic states (96 atoms): 129 s on 8 vCPUs (AMD EPYC 9755).", "the phases, bands and saddle relaxed again in LDA, in our DFT code, with steps from PET-MAD (96 atoms): 419 s on 8 vCPUs (AMD EPYC 9755).", "LDA single points in our DFT code, with a search for lower electronic states (96 atoms): 140 s on 8 vCPUs (AMD EPYC 9755).", "HSE06 single points in our DFT code, with a search for lower electronic states (96 atoms): 47 s on one H100.", "r²SCAN+rVV10 single points in our DFT code, with a search for lower electronic states and Berry phases (96 atoms): 258 s on 8 vCPUs (AMD EPYC 9755).", "r²SCAN single points in our DFT code, with a search for lower electronic states and Berry phases (96 atoms): 259 s on 8 vCPUs (AMD EPYC 9755).", "PBEsol single points in our DFT code, with a search for lower electronic states and Berry phases (96 atoms): 182 s on 8 vCPUs (AMD EPYC 9755).", "LDA single points in our DFT code, with a search for lower electronic states and Berry phases (96 atoms): 155 s on 8 vCPUs (AMD EPYC 9755)."]}